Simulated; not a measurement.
{"formula": "CaGa2O4", "space_group": "Pna2_1", "property": "spontaneous polarisation and its reversal", "method": {"name": "r²SCAN, by the Berry phase along a path from a relaxed non-polar structure, at 0 K", "program": "The DFT code, with our own scripts for that structure, the path, the branch and the barrier", "known_error": "In our tests on 22 ferroelectric phases, the polarisation at 0 K was typically 28% from the one measured at finite temperature and usually too high, by half or more in all five with barriers under 5 meV per atom. At worst it was 6.6 times the measured one in SrBi₂Ta₂O₉ and 3.5 times in Sn₂P₂S₆, or 1.9 and 2.3 times other published values, which we took up only after seeing those misses. No measurement tests the barrier or the field."}, "notes": ["The polarisation by this route is the change from the reference, a non-polar structure halfway to the reversed crystal, on the one branch that the Berry phase follows over 7 points of a path from there to the crystal, which are interpolated and not relaxed. It is the charge that this route carries, and one that moves other atoms, or turns whole molecules, can give another size or the opposite sign.", "The reference was relaxed with its symmetry held, and is given with its own axes, origin and order of sites.", "The ideal field comes from the path's steepest slope of the energy against the polarisation, with the whole crystal turning over at once. Real crystals switch at far lower fields, by moving the walls between domains, if they don't break down first.", "The remaining notes are on the crystal's structure and ground state.", "The gap in r²SCAN is typically 20 to 30% too narrow, by our tests."], "caution": "Some of these results are doubtful; see the notes after them.", "structure": {"cell": {"a": 10.328, "b": 7.727, "c": 9.134}, "sites": [["Ca", "4a", 0.1144, 0.0028, 0], ["Ca", "4a", 0.1797, 0.4934, 0.0482], ["Ga", "4a", 0.094, 0.6853, 0.6717], ["Ga", "4a", 0.1165, 0.2839, 0.6729], ["Ga", "4a", 0.129, 0.6918, 0.3448], ["Ga", "4a", 0.1517, 0.2399, 0.3458], ["O", "4a", 0.0313, 0.4765, 0.6081], ["O", "4a", 0.0423, 0.2404, 0.8529], ["O", "4a", 0.0469, 0.1728, 0.1944], ["O", "4a", 0.092, 0.1339, 0.5157], ["O", "4a", 0.18, 0.6576, 0.8441], ["O", "4a", 0.1974, 0.4706, 0.3193], ["O", "4a", 0.2059, 0.7455, 0.5223], ["O", "4a", 0.2037, 0.7944, 0.1788]], "relaxed_in": "r²SCAN", "starting_structure": "a measured one from the Crystallography Open Database"}, "values": {"spontaneous_polarisation_μC_per_cm2": null, "switching_barrier_upper_bound_meV_per_atom": 64.6, "polar_well_depth_upper_bound_meV_per_atom": 58.8, "ideal_switching_field_upper_bound_MV_per_cm": 238, "polarisation_by_this_route_μC_per_cm2": 9.7, "its_components_along_the_axes_μC_per_cm2": {"c": 9.7}, "quanta_between_branches_μC_per_cm2": {"c": 20.1}, "shifts_along_the_polarisation_Å": {"Ca1": -0.04, "Ca2": 0.4, "Ga1": 0.05, "Ga2": 0.06, "Ga3": 0.02, "Ga4": 0.03, "O1": -0.32, "O2": 0.16, "O3": 0.19, "O4": 0.1, "O5": 0.0, "O6": -0.43, "O7": 0.16, "O8": 0.13}, "reference_band_gap_eV": 2.44, "reference_energy_above_the_crystal_meV_per_atom": 58.8, "reference_structure": {"space_group": "Pnma", "cell": {"a": 10.138, "b": 9.461, "c": 7.546}, "sites": [["Ca", "4c", 0.1067, 0.25, 0.0106], ["Ca", "4c", 0.1425, 0.25, 0.4963], ["Ga", "8d", 0.1176, 0.5885, 0.2272], ["Ga", "8d", 0.1245, 0.5883, 0.7564], ["O", "4c", 0.2893, 0.25, 0.7973], ["O", "4c", 0.4437, 0.25, 0.156], ["O", "8d", 0.0525, 0.0805, 0.6837], ["O", "8d", 0.0917, 0.6115, 0.9909], ["O", "8d", 0.193, 0.0895, 0.2426]]}}, "ground_state": {"method": "r²SCAN", "program": "dft", "energy_above_hull_meV_per_atom": 0, "magnetic_order": "none"}, "notes_on_the_results": {"notes": ["The polarisation is given as this route's and not as the crystal's, since the route carries so little charge for its barrier that a field is unlikely to drive it.", "The shifts of the crystal's sites run from the reference to the crystal, and are measured from the mean of the O atoms. The largest shift in any direction is 1.18 Å, of O.", "The path has a hump, 64% of the way from the crystal to the reference. It may be far smaller or absent on a better path, and another route could be easier. Without the hump, the barrier would be the reference's own height.", "The path has a gap at every point that was calculated.", "Of five possible references that were found, DFT was given only the one that a learned potential, PET-OMat, chose after relaxing each itself. No value here is the potential's."]}, "run_times": {"this_property": ["The learned potential PET-OMat, screening of polarisation-switching paths (56 atoms, 5 paths): 42 s on 4 vCPUs (Intel Xeon).", "r²SCAN relaxation (56 atoms, 3×3×3 k-mesh, 10 steps): 3.8 min on 16 vCPUs (Intel Xeon).", "r²SCAN single point (56 atoms, 54 k-points): 31 s on 16 vCPUs (AMD EPYC).", "r²SCAN single point with band energies, 2 runs (56 atoms, 3×3×3 k-mesh): 27 s (bands at 4 k-points) and 42 s (bands at 47 k-points) on 16 vCPUs (AMD EPYC).", "r²SCAN single point with Berry-phase polarisation, 7 runs (56 atoms, 36 k-points): 2.5 to 5.1 min each on 16 vCPUs (AMD EPYC), summing to 30 min.", "Together these used 9.5 vCPU-hours."]}}